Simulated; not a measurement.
{"formula": "V12Fe3Ni", "space_group": "Pmmm", "property": "plasma frequency and Fermi velocity", "method": {"name": "r²SCAN", "program": "The DFT code and BoltzTraP2 26.3.1", "known_error": "In our tests on 28 metals, its plasma frequencies missed the measured ones by 13% in the median and were mostly too high, most of all in the magnets Fe and FeSn, at 1.7 and 2.6 times the measured."}, "notes": ["BoltzTraP2 interpolated the bands from 1210 irreducible k-points. The sums over the Fermi surface are at 300 K, without spin–orbit coupling. The plasma frequency is Drude's, unscreened. All electrons are taken to have one mean free path λ, which isn't calculated. Correlations that make electrons heavier are left out.", "These are the figures of the magnetic order that is given, and can change much with that order.", "The remaining notes are on the crystal's structure and ground state.", "r²SCAN puts the magnetic metals Cr, Fe and Co too low in energy beside many of their compounds, so one that has been made can seem unstable, most of all where that element is among its competing phases.", "r²SCAN can give a metal moments that are too large, or that the real one lacks, and can choose the wrong order."], "structure": {"cell": {"a": 4.64, "b": 4.642, "c": 9.275}, "sites": [["V", "2m", 0, 0.2499, 0], ["V", "2n", 0, 0.2476, 0.5], ["V", "2s", 0.5, 0, 0.1259], ["V", "2s", 0.5, 0, 0.3748], ["V", "4x", 0.2491, 0.5, 0.2487], ["Fe", "1f", 0.5, 0.5, 0], ["Fe", "2q", 0, 0, 0.2515], ["Ni", "1h", 0.5, 0.5, 0.5]], "relaxed_in": "r²SCAN", "starting_structure": "a guess, made by putting other elements into another crystal's structure, and relaxing or resizing it with learned potentials"}, "values": {"plasma_frequency_eV": 3.4, "rms_fermi_velocity_1e5_m_per_s": 2.89, "resistivity_times_mean_free_path_1e-16_ohm_m2": 13.1, "lowest_plasma_frequency_eV": 3.25, "highest_plasma_frequency_eV": 3.48, "resistivity_times_mean_free_path_along_best_axis_1e-16_ohm_m2": 12.2, "resistivity_times_mean_free_path_along_worst_axis_1e-16_ohm_m2": 14.6, "spin_polarisation_of_current_percent": 8}, "ground_state": {"method": "r²SCAN", "program": "dft", "energy_above_hull_meV_per_atom": 5, "magnetic_order": "ferrimagnetic"}, "notes_on_the_results": {"notes": ["The plasma frequency is 3.48 eV along b, 3.45 along a and 3.25 along c, with a root mean square of 3.40.", "The resistivity times λ is 12.2 × 10⁻¹⁶ Ω m² along b, 12.8 along a and 14.6 along c, with a harmonic mean of 13.1.", "The mean plasma frequency is 2.49 eV for the majority spin and 2.31 eV for the minority spin, which add in squares. In these sums the two spins have 0.29 and 0.37 states per eV and atom, with root-mean-square velocities of 3.20 and 2.62 × 10⁵ m/s. With one relaxation time, the current's spin polarisation is 8%, in favour of the majority spin."]}, "run_times": {"this_property": ["r²SCAN single point with band energies, 10 runs (16 atoms, 448 k-points, spin-polarised): from 61 s (bands at 80 k-points) to 1.7 min (bands at 403 k-points) on 16 vCPUs (AMD EPYC), summing to 14 min.", "BoltzTraP2, band interpolation and Boltzmann transport, 4 runs (16 atoms): from 6 s (23 bands, 80 irreducible k-points) to 14 s (24 bands, 1,210 irreducible k-points) on 4 vCPUs (AMD EPYC), summing to 32 s.", "Together these used 3.8 vCPU-hours."]}}